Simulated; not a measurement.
{"formula": "YPd5Sb", "space_group": "P4/mmm", "property": "relaxed structure and formation energy", "method": {"name": "r²SCAN", "program": "dft", "known_error": "On alloys and other crystals with few anions or none in our tests, it missed measured formation enthalpies by 0.05 eV per atom and volumes by 1.5% on average. Its competing phases and elements may have used any of our builds. Put on one zero, their energies agreed within 0.13 meV per atom in nine of ten, but about one magnetic run in fifty ended in another state."}, "notes": ["A learned potential took the relaxation's first steps, and DFT finished it. No distortion of lower symmetry was looked for, except any that an order of spins or orbitals brings, so the crystal may be unstable against one.", "The values with spin–orbit coupling rest on a further run, with no atom moved. All the others leave it out.", "The hull is built from a list of measured and predicted phases of these elements, in the same method. Most of those were relaxed by a learned potential and then loosely by DFT, which in a few left the potential's cell as it was.", "In our tests the cohesive energies of 22 transition metals missed by 0.4 eV per atom on average, and a compound carries its elements' errors in proportion.", "The states at the Fermi level are averaged over about 0.1 eV.", "A label such as Pd1 counts that element's sites, in the structure's order.", "The formation energy is relative to hcp Y (ferromagnetic in r²SCAN, unlike the real metal; the moments lower that metal by about 40 meV per Y atom), fcc Pd (ferromagnetic in r²SCAN, unlike the real metal; the moments lower that metal by about 10 meV per Pd atom) and rhombohedral Sb.", "Our list of phases has no other structure of this formula, so none was compared."], "structure": {"cell": {"a": 4.151, "c": 7.331}, "sites": [["Y", "1a", 0, 0, 0], ["Pd", "1c", 0.5, 0.5, 0], ["Pd", "4i", 0, 0.5, 0.2762], ["Sb", "1d", 0.5, 0.5, 0.5]], "relaxed_in": "r²SCAN", "before_relaxation": {"source": "a calculated one from the Alexandria database", "space_group": "P4/mmm", "cell": {"a": 4.189, "c": 7.376}, "sites": [["Y", "1a", 0, 0, 0], ["Pd", "1c", 0.5, 0.5, 0], ["Pd", "4i", 0, 0.5, 0.2773], ["Sb", "1d", 0.5, 0.5, 0.5]]}}, "values": {"formation_energy_eV_per_atom": -0.71, "energy_above_hull_meV_per_atom": 6, "cohesive_energy_eV_per_atom": 4.59, "band_gap_eV": 0.0, "states_at_fermi_level_per_eV_per_atom": 0.23, "unenhanced_sommerfeld_coefficient_mJ_per_K2_per_mol_of_atoms": 0.55, "density_g_per_cm3": 9.76, "volume_Å3_per_atom": 18.05, "magnetic_order": "none", "formation_energy_with_spin_orbit_eV_per_atom": -0.703, "band_gap_with_spin_orbit_eV": 0.0, "states_at_fermi_level_with_spin_orbit_per_eV_per_atom": 0.23, "dimensions_of_bonding": 3, "is_polar": false, "nearest_neighbours_Å": {"Pd–Sb": 2.65, "Pd–Pd": 2.9, "Y–Pd": 2.9}, "neighbours": {"Y": "12 Pd (8 at 2.90 and 4 at 2.94 Å) [cuboctahedron]", "Pd1": "8 Pd at 2.90 Å and 4 Y at 2.94 Å [cuboctahedron]", "Pd2": "2 Sb at 2.65 Å, 2 Y at 2.90 Å and 7 Pd (2 at 2.90, 4 at 2.94 and 1 at 3.28 Å)", "Sb": "8 Pd at 2.65 Å [cube]"}, "lowest_mixture_of_other_formulas": [{"formula": "Y3Pd13Sb2", "space_group": "P4/mmm", "share_of_atoms": 0.812, "formation_energy_eV_per_atom": -0.755, "structure_is_from": "our own calculations"}, {"formula": "Pd8Sb3", "space_group": "R-3c", "share_of_atoms": 0.165, "formation_energy_eV_per_atom": -0.45, "structure_is_from": "the Materials Project"}, {"formula": "YPdSb", "space_group": "F-43m", "share_of_atoms": 0.023, "formation_energy_eV_per_atom": -1.244, "structure_is_from": "the Materials Project"}], "energy_above_that_mixture_meV_per_atom": 6}, "notes_on_the_results": {"notes": ["The relaxed crystal is itself among the listed phases, one from Alexandria.", "No lower state came from starting with parallel spins.", "Its electrons could fill whole bands, but these overlap the next by at least 1.57 eV."]}, "run_times": {"relaxation_and_ground_state": ["The learned potential PET-MAD, first guess at the structure, which DFT may not use (7 atoms): 14 s on 4 vCPUs (AMD EPYC).", "r²SCAN single point, 5 runs (7 atoms): from 6 s (294 k-points, light settings) to 16 s (720 k-points) on 4 vCPUs (Intel Xeon), summing to 46 s.", "r²SCAN relaxation (7 atoms, 294 k-points, 8 steps): 23 s on 4 vCPUs (Intel Xeon 6975P-C).", "r²SCAN single point with band energies (7 atoms, 384 k-points, bands at 160 k-points): 13 s on 4 vCPUs (Intel Xeon Platinum 8488C).", "r²SCAN single point with density of states (7 atoms, 144 k-points, 1,152-point k-mesh for the density of states): 23 s on 4 vCPUs (Intel Xeon Platinum 8259CL).", "r²SCAN+SOC single point with density of states (7 atoms, 144 k-points, 1,152-point k-mesh for the density of states): 2.0 min on 4 vCPUs (AMD EPYC 7R43).", "Together these used 16 vCPU-minutes."]}}